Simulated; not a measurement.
{"formula": "Ca5Ga2N4", "space_group": "Cmce", "property": "electric field gradients and quadrupole couplings", "method": {"name": "r²SCAN", "program": "dft", "known_error": "In our tests on 74 crystals, none a known magnet or with a U, 83 quadrupole couplings lay typically 10% from the measured ones, but small ones can be far off, and in four salts with nearly degenerate d orbitals Fe's Mössbauer splittings were mostly 1.6 to 3 times too large."}, "notes": ["The gradients are for atoms at rest. Vzz is the tensor's principal value of largest size. A coupling is the size of eQVzz/h, for the isotope's tabulated quadrupole moment Q (Stone, IAEA, INDC(NDS)-0833, 2021). A site's number counts its element's sites in the structure's order.", "The gradients are those of the magnetic state, whose order, uneven filling of the orbitals or slight distortion can give a site a gradient or an asymmetry that the structure's symmetry forbids. Where it makes a site's atoms differ, the largest is given. An NQR line leaves out the hyperfine field of that order, which would split it.", "The remaining notes are on the crystal's structure and ground state.", "r²SCAN can give a metal moments that are too large, or that the real one lacks, and can choose the wrong order."], "values": {"sites": {"Ca1": {"Vzz_1e21_V_per_m2": 9.81, "asymmetry": 0.29, "isotope": "43Ca", "quadrupole_coupling_size_MHz": 9.68, "highest_NQR_line_MHz": 2.06}, "Ca2": {"Vzz_1e21_V_per_m2": 6.06, "asymmetry": 0.16, "isotope": "43Ca", "quadrupole_coupling_size_MHz": 5.97, "highest_NQR_line_MHz": 1.28}, "Ca3": {"Vzz_1e21_V_per_m2": -4.73, "asymmetry": 0.18, "isotope": "43Ca", "quadrupole_coupling_size_MHz": 4.66, "highest_NQR_line_MHz": 0.996}, "Ga": {"Vzz_1e21_V_per_m2": 11.7, "asymmetry": 0.36, "Vzz_axis": "along a", "isotope": "69Ga", "quadrupole_coupling_size_MHz": 48.5, "highest_NQR_line_MHz": 24.8}, "N1": {"Vzz_1e21_V_per_m2": 3.11, "asymmetry": 0.62, "isotope": "14N", "quadrupole_coupling_size_MHz": 1.54, "highest_NQR_line_MHz": 1.39}, "N2": {"Vzz_1e21_V_per_m2": 3.28, "asymmetry": 0.3, "isotope": "14N", "quadrupole_coupling_size_MHz": 1.62, "highest_NQR_line_MHz": 1.34}}}, "structure": {"cell": {"a": 4.845, "b": 11.107, "c": 14.264}, "sites": [["Ca", "4a", 0, 0, 0], ["Ca", "8f", 0, 0.1157, 0.3267], ["Ca", "8f", 0, 0.2283, 0.5802], ["Ga", "8f", 0, 0.0929, 0.808], ["N", "8f", 0, 0.0794, 0.1572], ["N", "8f", 0, 0.1943, 0.9191]], "relaxed_in": "r²SCAN", "starting_structure": "a calculated one from the Materials Project"}, "ground_state": {"method": "r²SCAN", "program": "dft", "energy_above_hull_meV_per_atom": 0, "magnetic_order": "ferromagnetic", "kind_of_order_is_decided_in_this_method": false}, "notes_on_the_results": {"notes": ["By Löwdin's projections, Ga's p orbital along the axis of Vzz holds 0.66 electrons, and the two across it 0.64 each on average. These counts move charge from anions to cations, so they compare only between sites with like neighbours, and to about 0.03 electron. In our tests an imbalance of under 0.2 electron followed the gradient poorly.", "At Ca1, Ca2, Ca3, N1 and N2, a coarser mesh of k-points may change the gradient by up to a quarter, or by 0.04 × 10²¹ V/m² where it is small."]}, "run_times": {"this_property": ["r²SCAN single point with electric field gradients, 2 runs (22 atoms, spin-polarised): 31 s (240 k-points) and 93 s (640 k-points) on 16 vCPUs (AMD EPYC).", "r²SCAN single point (22 atoms, 240 k-points, spin-polarised): 62 s on 16 vCPUs (AMD EPYC).", "Together these used 50 vCPU-minutes."]}}